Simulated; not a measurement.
{"subject": "Diffusion of one Ir adatom on Ir(111) with Cu in a quarter of its top layer", "series": ["Ir adatoms on Ir(111), with a solute in a quarter of its top layer, in which the solute changes"], "substrate": "The cell has Cu₄Ir₆₀ and one adatom, in 10.84 × 10.84 Å at 60°, and is 22.1 Å high. It was cut from the fcc crystal (a = 3.834 Å in r²SCAN+rVV10), with close-packed rows along x, and its lowest 32 atoms are held. The added element's arrangement is a chosen model, p(2×2), and wasn't compared with others, such as mixed, clustered or misfitted ones. The clean slab was relaxed in each semilocal method, also from one random shake, which found nothing lower by over 0.02 eV. No other reconstruction was tried, whatever the real face does.", "method": {"r²SCAN+rVV10": "Plane-wave PAW in the DFT code, with a cutoff of 570 eV (the middle of a smooth one), 3 × 3 k-points centred on Γ, Gaussian smearing of 0.15 eV extrapolated to zero, and a dipole correction. Spin is collinear, with a free moment. Each site and saddle is converged to 0.03 eV/Å on DFT's own forces, and each saddle's DFT curvature along its path is negative or nearly zero, unless a doubt says otherwise. Forces had an SCF tolerance of 1e-6 eV an atom, which is looser than the default. Each energy had the default, and the program's search for lower electronic states.", "PBEsol": "Converged in the same way at its own lattice constant (-0.1%), with a cutoff of 420 eV. Its points began at r²SCAN+rVV10's, and it had no search of its own for other sites or paths.", "RPBE": "Converged in the same way at its own lattice constant (+1.4%), with a cutoff of 420 eV. Its points began at r²SCAN+rVV10's, and it had no search of its own for other sites or paths.", "search": "The learned potential PET-MAD-S v1.6.0 and then PET-OMAD-S v1.0.0, corrected to this case's 25 r²SCAN+rVV10 points, proposed the structures. From 12 unlike places it found 4 sites and traced 4 paths between sites, and 5 exchanges with one surface atom, of which DFT followed the lowest if it came within about 0.6 eV of the hops. Every energy here is DFT's, but which sites a saddle joins, and the stability of each point in other directions, rest on that corrected potential.", "left_out": "The energies have no zero-point or thermal part, and no spin–orbit coupling. The cell is neutral, and the surface has no defects but those named."}, "known_errors": ["No measurement on a strained, capped, alloyed or partly covered metal was compared. Against 87 measured barriers on flat faces, mostly of metals, r²SCAN+rVV10's median error is 26% (0.08 eV), more often too high than too low, which misses our mark of 20%. Between cases that share an adatom or a substrate and differ by over 0.1 eV, it has the right order in 169 of 186 pairs, with a mean error of 47% of the mean difference. The measurements have errors too, and those of different laboratories sometimes differ severalfold. On the 67 that all three have, the median errors are 25% in r²SCAN+rVV10, 26% in PBEsol and 19% in RPBE.", "Against 26 measured adsorption energies of metal atoms, nearly all on metals, r²SCAN+rVV10's median error is 26% (0.53 eV; always guessing the measured median gives 15%), and it binds too strongly in 21. That misses our mark of 10%.", "A harder search from other starts, begun on another potential, was made for 24 random cases of this sort. It changed none of 31 barriers by over 0.03 eV, and 2 more had a value in only one of the searches. Rearranged structures are only met by chance, and it met one over 0.1 eV below the usual search's lowest in 1 of those cases. In one its lowest site was 1.6 eV (20%) higher.", "In 15 random cases on flat metals, two more layers with a finer k-mesh and more vacuum changed barriers by a mean of 0.01 eV (2% of their mean size) and at most 0.03 eV, and adsorption energies by a mean of 0.04 eV (1% or less of their mean size) and at most 0.14 eV. In 1 case the larger cell gave no barrier. In one more the two cells' lowest sites were unlike structures, 2.8 eV apart.", "In 11 random cases on flat metals, a wider cell changed barriers by a mean of 0.01 eV (3% of their mean size) and at most 0.07 eV, and adsorption energies by a mean of 0.04 eV (1% of their mean size) and at most 0.11 eV. In one more the two cells' lowest sites were unlike structures, 1.1 eV apart."], "meanings": "An adsorption energy is from the clean slab and the free atom, and is negative where the atom binds. A barrier for hopping is the highest saddle on the lowest route that was found from the adatom's lowest site to a copy of it, less that site's energy. A structure counts as rearranged, and not as a site, if an atom of the slab has left its place, or if the adatom lies over 2 Å below where it would touch the slab from above (by covalent radii). In an exchange the adatom takes a surface atom's place, and that atom becomes the adatom. Its barrier also counts from the lowest site.", "energies_eV": {"barrier for hopping, in the easiest direction": {"r²SCAN+rVV10": 0.901, "PBEsol": 0.932, "RPBE": 0.987}, "barrier for exchange with a surface atom": {"r²SCAN+rVV10": 1.345, "PBEsol": 1.538, "RPBE": 1.182}, "adsorption energy": {"r²SCAN+rVV10": -6.014, "PBEsol": -6.708, "RPBE": -5.285}}, "agreement_between_methods": ["The barrier for hopping spans 0.086 eV among these 3 methods, or 9% of their mean size.", "The adsorption energy spans 1.423 eV among these 3 methods, or 24% of their mean size.", "Of the easiest hop and exchange, the easiest hop is lower in r²SCAN+rVV10, PBEsol and RPBE.", "They agree on the sign of each energy that more than one of them gives."], "rates_per_second": {"about": "At 25, 100, 250 and 400 °C, for crossing one copy of that saddle from the site that its barrier counts from, by transition-state theory with no tunnelling or recrossing. Every method takes r²SCAN+rVV10's prefactors, which treat the adatom alone, on a held slab, as a quantum harmonic oscillator. The prefactors haven't been checked against measurements, and an error of 0.1 eV in a barrier changes a rate 49-fold at 25 °C and 5.6-fold at 400 °C.", "hopping, in the easiest direction": {"prefactor": "2.9e12, 2.9e12, 2.9e12, 2.9e12 (from vibrations of 3.1, 3.1 and 4.9 THz at the site, and 3.3 and 4.8 THz across the saddle)", "r²SCAN+rVV10": "1.7e-3, 1.9e0, 6.0e3, 5.1e5", "PBEsol": "5.1e-4, 7.4e-1, 3.0e3, 3.0e5", "RPBE": "6.0e-5, 1.3e-1, 8.9e2, 1.2e5", "fastest_over_slowest": "28, 15, 6.7, 4.4"}, "exchange with a surface atom": {"prefactor": "2.9e12, 2.9e12, 2.9e12, 2.9e12 (assumed to be that for hopping in the easiest direction, so these rates may be tenfold off or more)", "r²SCAN+rVV10": "5.3e-11, 2.0e-6, 3.2e-1, 2.4e2", "PBEsol": "2.9e-14, 4.9e-9, 4.4e-3, 8.8e0", "RPBE": "3.0e-8, 3.1e-4, 1.2e1, 4.1e3", "fastest_over_slowest": "1.0e6, 6.4e4, 2.7e3, 4.6e2"}}, "routes_in_r²SCAN+rVV10": {"barrier for hopping, in the easiest direction": "Routes of this height span the whole plane. On the corrected potential one of them has 4 moves, of 1.5, 1.6, 1.7 and 1.5 Å, and advances by (5.4, 0.0) Å.", "barrier for exchange with a surface atom": "On the corrected potential the Ir atom that is pushed out ends 3.1 Å from where the adatom was."}, "sites_and_saddles_in_r²SCAN+rVV10": {"lowest site": {"place": "an hcp hollow (above an atom of the second layer)", "nearest_neighbours_A": "3 Ir at 2.42", "height_over_the_clean_slab's_outermost_atom_A": 1.68, "most_displaced_atom_of_the_slab": "Ir, by 0.18 Å", "adatom's_Bader_charge_e": -0.12, "adatom's_Hirshfeld_moment_muB": 0.54, "cell's_moment_muB": 1.31, "change_in_the_work_function_eV": -0.41, "atoms_around_the_adatom_A": "Ir 0.00 0.00 0.00; Ir -1.50 0.87 -1.69; Ir 1.50 0.87 -1.69; Ir 0.00 -1.74 -1.69; Cu -2.74 -1.58 -1.68; Cu 0.00 3.16 -1.68; Cu 2.74 -1.58 -1.68; Ir 0.00 0.00 -3.90"}, "saddle of the hop": {"energy_over_the_lowest_site_eV": 0.901, "place": "a bridge", "nearest_neighbours_A": "1 Ir at 2.35, 1 Cu at 2.38, 1 Ir at 2.66", "height_over_the_clean_slab's_outermost_atom_A": 1.63, "most_displaced_atom_of_the_slab": "Cu, by 0.32 Å", "adatom's_Bader_charge_e": -0.13, "adatom's_Hirshfeld_moment_muB": 1.14, "cell's_moment_muB": 3.2, "change_in_the_work_function_eV": -0.32, "adatom's_rough_share_of_the_motion_along_the_path": 0.85, "atoms_around_the_adatom_A": "Ir 0.00 0.00 0.00; Ir -0.89 -1.36 -1.69; Cu 0.66 1.50 -1.73; Ir 1.83 -1.05 -1.62; Ir -2.03 1.18 -1.65; Ir 3.31 1.23 -1.72; Ir -0.81 0.42 -3.87; Ir 0.57 -3.55 -1.73; Ir -0.83 3.65 -1.71; Ir -3.56 -1.14 -1.72"}, "saddle of the exchange": {"energy_over_the_lowest_site_eV": 1.345, "nearest_neighbours_A": "1 Ir at 2.35, 2 Ir at 2.38", "height_over_the_clean_slab's_outermost_atom_A": 1.35, "most_displaced_atom_of_the_slab": "Ir, by 1.93 Å, with its neighbours 1 Ir at 2.35, 1 Ir at 2.39, 1 Ir at 2.40 Å", "adatom's_Bader_charge_e": -0.1, "adatom's_Hirshfeld_moment_muB": 0.16, "cell's_moment_muB": 0.19, "change_in_the_work_function_eV": -0.03, "adatom's_rough_share_of_the_motion_along_the_path": 0.53, "atoms_around_the_adatom_A": "Ir 0.00 0.00 0.00; Ir -2.04 -1.18 0.05; Ir 0.29 1.91 -1.38; Ir 1.80 -0.70 -1.38; Cu 0.39 -2.96 -1.36; Cu -2.37 1.82 -1.36; Cu 3.07 1.78 -1.37; Ir -0.95 1.00 -3.59; Ir 0.39 -1.32 -3.59; Ir -2.30 -3.06 -1.41; Ir -3.80 -0.46 -1.41; Ir 1.72 1.00 -3.58"}}, "clean_surface": {"work_function_eV": {"r²SCAN+rVV10": 5.45, "PBEsol": 5.45, "RPBE": 5.17}, "top_layer's_d_band_centre_from_the_Fermi_level_eV": {"r²SCAN+rVV10": {"Cu": -2.48, "Ir": -2.13}}}, "free_atom": {"moment_muB": {"r²SCAN+rVV10": 3.0, "PBEsol": 3.0, "RPBE": 3.0}}, "run_times": ["r²SCAN+rVV10 relaxation of a bulk metal in the DFT code (1 atoms): 12 s on 8 vCPUs (AMD EPYC).", "r²SCAN+rVV10 relaxation of a clean slab (64 atoms): 1,498 s on 16 vCPUs (Intel Xeon).", "search for sites and paths on the learned potential PET-MAD-S v1.6.0 (65 atoms): 280 s on 8 vCPUs (Intel Xeon).", "r²SCAN+rVV10 single points that steer the search in the DFT code, 7 runs (65 atoms): 141 to 872 s each on 16 vCPUs (AMD EPYC, Intel Xeon).", "search for sites and paths on the learned potential PET-OMAD-S v1.0.0, corrected to the DFT points so far, 3 runs (65 atoms): 194 to 393 s each on 8 vCPUs (AMD EPYC).", "r²SCAN+rVV10 points that settle a minimum, and its search for lower states, in the DFT code (65 atoms): 755 s on 16 vCPUs (AMD EPYC).", "r²SCAN+rVV10 points that settle a saddle, and its search for lower states, in the DFT code, 2 runs (65 atoms): 1,047 to 2,145 s each on 16 vCPUs (AMD EPYC, Intel Xeon).", "r²SCAN+rVV10 single point of a clean slab, with the search for lower states, in the DFT code (64 atoms): 1,933 s on 16 vCPUs (AMD EPYC).", "r²SCAN+rVV10 states of a free atom in the DFT code (1 atoms): 242 s on 8 vCPUs (AMD EPYC).", "r²SCAN+rVV10 single points for the adatom's vibrations in the DFT code, 2 runs (65 atoms): 496 to 805 s each on 16 vCPUs (AMD EPYC).", "PBEsol relaxation of a bulk metal in the DFT code (1 atoms): 8 s on 8 vCPUs (AMD EPYC).", "PBEsol relaxation of a clean slab, 2 runs (64 atoms): 49 to 459 s each on 16 vCPUs (AMD EPYC, Intel Xeon).", "PBEsol single point of a clean slab, with the search for lower states, in the DFT code (64 atoms): 373 s on 16 vCPUs (AMD EPYC).", "PBEsol states of a free atom in the DFT code (1 atoms): 30 s on 8 vCPUs (AMD EPYC).", "PBEsol points that settle a minimum, and its search for lower states, in the DFT code (65 atoms): 437 s on 16 vCPUs (AMD EPYC).", "PBEsol points that settle a saddle, and its search for lower states, in the DFT code, 2 runs (65 atoms): 328 to 489 s each on 16 vCPUs (AMD EPYC, Intel Xeon).", "RPBE relaxation of a bulk metal in the DFT code (1 atoms): 9 s on 8 vCPUs (AMD EPYC).", "RPBE relaxation of a clean slab, 2 runs (64 atoms): 28 to 261 s each on 16 vCPUs (AMD EPYC, Intel Xeon).", "RPBE single point of a clean slab, with the search for lower states, in the DFT code (64 atoms): 316 s on 16 vCPUs (Intel Xeon).", "RPBE states of a free atom in the DFT code (1 atoms): 49 s on 8 vCPUs (AMD EPYC).", "RPBE points that settle a minimum, and its search for lower states, in the DFT code (65 atoms): 247 s on 16 vCPUs (AMD EPYC).", "RPBE points that settle a saddle, and its search for lower states, in the DFT code, 2 runs (65 atoms): 371 to 743 s each on 16 vCPUs (Intel Xeon)."]}